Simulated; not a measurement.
{"formula": "CaNiRuGe2", "space_group": "I-4m2", "property": "plasma frequency and Fermi velocity", "method": {"name": "r²SCAN", "program": "The DFT code and BoltzTraP2 26.3.1", "known_error": "In our tests on 28 metals, its plasma frequencies missed the measured ones by 13% in the median and were mostly too high, most of all in the magnets Fe and FeSn, at 1.7 and 2.6 times the measured."}, "notes": ["BoltzTraP2 interpolated the bands from 210 irreducible k-points. The sums over the Fermi surface are at 300 K, without spin–orbit coupling. The plasma frequency is Drude's, unscreened. All electrons are taken to have one mean free path λ, which isn't calculated. Correlations that make electrons heavier are left out."], "structure": {"cell": {"a": 4.033, "c": 10.527}, "sites": [["Ca", "2a", 0, 0, 0], ["Ni", "2c", 0, 0.5, 0.25], ["Ru", "2d", 0, 0.5, 0.75], ["Ge", "4e", 0, 0, 0.3728]], "relaxed_in": "r²SCAN", "starting_structure": "a calculated one from the Open Quantum Materials Database"}, "values": {"plasma_frequency_eV": 4.07, "rms_fermi_velocity_1e5_m_per_s": 5.89, "resistivity_times_mean_free_path_1e-16_ohm_m2": 17.8, "lowest_plasma_frequency_eV": 3.75, "highest_plasma_frequency_eV": 4.64, "resistivity_times_mean_free_path_along_best_axis_1e-16_ohm_m2": 14.8, "resistivity_times_mean_free_path_along_worst_axis_1e-16_ohm_m2": 19.8}, "ground_state": {"method": "r²SCAN", "program": "dft", "energy_above_hull_meV_per_atom": 0, "magnetic_order": "none"}, "notes_on_the_results": {"notes": ["The plasma frequency is 3.75 eV in the ab plane and 4.64 along c, with a root mean square of 4.07. On their own k-mesh, these sums have 0.31 states per eV and atom at the Fermi level.", "The resistivity times λ is 19.8 × 10⁻¹⁶ Ω m² in the ab plane and 14.8 along c, with a harmonic mean of 17.8."]}, "run_times": {"this_property": ["r²SCAN single point with band energies, 3 runs (5 atoms, 512 k-points): from 14 s (bands at 89 k-points) to 22 s (bands at 320 k-points) on 4 vCPUs (AMD EPYC), summing to 56 s.", "BoltzTraP2, band interpolation and Boltzmann transport, 2 runs (5 atoms, 5 bands): 5 s (89 irreducible k-points) and 6 s (210 irreducible k-points) on 4 vCPUs (AMD EPYC).", "Together these used 4.5 vCPU-minutes."]}}